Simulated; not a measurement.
{"material": "amorphous SiO₂/largely crystalline HfO₂ with an oxide layer of 50% Ac and 50% Zr", "family": "dipole layers between amorphous silica and largely crystalline hafnia", "design": {"dopant": "Zr", "codopant": "Ac", "share": 50}, "added_cations_1e14_per_cm2": {"Ac": 3.63, "Zr": 3.63}, "method": "Learned potentials made this structure. NEP89 quenched the two films, and PET-MAD relaxed them, and then, with every mass set to 25 u, melted the middle of the stack at 5000 K, held it at 3200 K for 4.5 ps, cooled it to 1400 K in 9 ps and then to 100 K, and relaxed it. r²SCAN at 500 eV (PAW, Γ point, dipole correction) then relaxed it for up to 12 steps, towards 0.12 eV/Å. Atoms tagged 0 stayed where the potentials put them, and those tagged 2 moved as one body. The undoped stacks' and crystalline oxides' values were calculated beforehand in the DFT code, with the same PAW files. A threshold shift is the vacuum step of a blank, which is the same stack with a layer of HfO₂, less this stack's.", "check_against_measurements": "This method missed its check: for six elements, differences between mean shifts were 0.32 V off, where 0.25 was allowed and predicting no change gives 0.44. That supports a large change's direction, and not its size. The other quantities are unchecked. No measured shift was compared for Ac. No measured shift was compared for Zr.", "limits": "There is no silicon channel, gate metal or fixed charge, and the layer was put at the interface by hand. The potentials have no explicit long-range electrostatics. PET-MAD's energies favour large dipoles more than r²SCAN's do, so it probably exaggerates differences between layers. The slab's free faces can set its gap. The melt's height is fixed by an assumed volume for each oxide, which the added thickness mostly repeats.", "note": "This is one small glass. Its step scatters from glass to glass by 0.6 to 1.2 V, depending on the layer, so only the mean of many is a prediction. A state's shares are as the DFT code divides it among the atoms, and another division would give other shares.", "zero_of_the_shifts": "The blank only adds HfO₂ to HfO₂, which should shift nothing, yet its vacuum step lies 0.26 ± 0.05 V from that of the stack with no layer, for an unknown cause. So the zero of these shifts is unsure by about that much, and those from the blank were mostly more negative than the measured ones.", "threshold_shift_of_all_cells_V": {"mean": -0.488, "standard_error": 0.071, "cells": 126, "mean_from_the_stack_with_no_layer": -0.225}, "r2SCAN": {"vacuum_step_hafnia_less_silica_eV": -0.867, "slab_gap_eV": 3.896, "highest_filled_state_shares": {"O": 0.96, "Si": 0.0, "Hf": 0.04, "Ac": 0.0, "Zr": 0.0}, "lowest_empty_state_shares": {"O": 0.45, "Si": 0.01, "Hf": 0.37, "Ac": 0.01, "Zr": 0.17}, "threshold_shift_V": -0.778, "largest_force_left_eV_per_angstrom": 0.077, "dopants": {"Ac": {"effective_coordination_number": 4.9, "oxygen_bond_angstrom": 2.495, "share_of_its_oxygens_on_Si": 0.57, "share_of_its_oxygens_on_Hf": 0.62}, "Zr": {"effective_coordination_number": 5.15, "oxygen_bond_angstrom": 2.08, "share_of_its_oxygens_on_Si": 0.28, "share_of_its_oxygens_on_Hf": 0.67}}, "Si_O_Si_bridges": 39, "oxygens_on_one_Si": 18, "O_O_bonds": 0}, "structure_from_the_learned_potentials": {"cell_angstrom": [10.5, 10.5, 30.0], "elements": "O O O O O O Si Si Si O O O Si O Si Si Si Si O O O O O Si O O O Si O O Si O O O Si O O O Si O O Si O O O O O Si Si O Si O O O O O Si O O Si O Si O Si Si Si O O Si O O O O Hf Hf O Hf Hf O O Hf O O O Hf O O O O O O O Hf O Hf O O O O O Hf Hf O O O Hf Hf Hf O Hf O Hf O O O Hf O Hf O O O O O Hf O O O O O Hf O O Hf O Hf O O O Hf O O Hf Hf O O O Ac O Zr Ac O O Zr O O O O O Ac Ac O O Zr O Zr O", "tags": "1100110000001101000110000111010110110110110000010000101110000101010101111222211212222121212221212122212221121111211212122121111222121111111122121111111111111111111111", "positions_angstrom": [[3.338, 7.061, 11.008], [6.614, 8.637, 12.42], [2.245, 6.961, 6.161], [9.739, 0.756, 5.375], [2.788, 2.36, 11.524], [7.744, 10.344, 9.827], [4.377, 3.445, 6.943], [8.325, 4.834, 6.723], [2.793, 5.748, 7.09], [3.972, 4.904, 6.31], [1.731, 2.239, 9.013], [9.006, 8.667, 5.702], [4.567, 8.203, 16.962], [6.125, 8.498, 16.593], [6.05, 4.673, 8.951], [5.449, 9.818, 12.305], [5.438, 9.182, 6.779], [8.047, 7.608, 6.5], [8.058, 1.578, 7.146], [2.54, 2.239, 17.25], [2.891, 4.615, 10.21], [2.16, 9.079, 7.912], [0.265, 2.458, 6.951], [9.608, 6.411, 8.734], [4.755, 3.789, 8.503], [6.51, 3.671, 12.836], [4.032, 9.068, 12.612], [0.753, 0.956, 14.263], [3.973, 8.956, 6.104], [8.841, 3.994, 11.937], [6.451, 1.424, 7.023], [7.233, 6.057, 11.815], [7.295, 3.974, 18.708], [10.213, 9.863, 7.582], [10.169, 4.812, 11.382], [0.521, 3.616, 10.69], [1.187, 9.284, 5.504], [5.339, 5.873, 9.782], [3.556, 5.347, 16.685], [9.506, 5.06, 7.836], [9.665, 5.911, 10.288], [3.655, 7.504, 12.539], [5.422, 9.258, 8.422], [1.712, 4.614, 7.561], [3.032, 2.526, 6.829], [6.487, 8.022, 6.373], [5.645, 2.652, 6.311], [6.548, 7.075, 12.871], [9.346, 2.083, 6.285], [3.34, 6.514, 8.402], [2.411, 8.58, 6.376], [6.914, 4.845, 7.57], [5.626, 0.532, 13.327], [8.411, 7.38, 8.108], [0.478, 9.593, 9.987], [0.009, 1.36, 12.889], [2.097, 3.192, 10.385], [0.404, 7.352, 8.505], [8.251, 6.157, 5.786], [1.647, 2.975, 7.584], [6.047, 0.08, 6.22], [3.704, 5.993, 9.875], [5.942, 1.275, 8.556], [7.27, 4.441, 11.66], [10.173, 9.781, 5.961], [6.183, 10.378, 9.412], [8.738, 3.546, 5.801], [5.33, 10.397, 10.793], [0.667, 8.96, 8.526], [6.975, 3.98, 10.118], [2.397, 1.126, 14.515], [4.625, 6.628, 16.414], [8.703, 6.268, 17.47], [1.967, 4.47, 23.093], [8.964, 4.464, 23.099], [0.215, 0.329, 22.801], [0.22, 7.054, 24.194], [8.228, 5.658, 19.373], [7.211, 9.782, 18.904], [7.218, 5.579, 22.814], [0.669, 1.938, 17.432], [7.218, 0.33, 22.808], [5.47, 5.91, 24.625], [0.2, 3.05, 22.61], [3.716, 1.801, 24.194], [1.976, 4.438, 20.896], [1.965, 0.661, 24.611], [4.749, 2.312, 15.701], [5.464, 3.098, 24.579], [7.5, 1.824, 16.366], [1.975, 8.354, 24.557], [3.734, 8.303, 22.606], [0.212, 1.802, 24.193], [10.338, 4.884, 15.572], [3.725, 7.056, 24.194], [0.181, 3.842, 18.066], [8.971, 8.351, 24.571], [0.325, 8.022, 18.265], [1.971, 5.914, 24.617], [1.959, 3.1, 24.56], [5.471, 9.715, 23.09], [9.65, 0.343, 19.708], [8.967, 0.656, 24.619], [3.72, 0.33, 22.799], [5.475, 8.352, 24.569], [0.3, 5.872, 17.425], [7.212, 8.4, 20.502], [5.47, 4.465, 23.102], [8.502, 8.774, 16.169], [7.018, 3.014, 20.504], [5.586, 9.554, 20.955], [6.011, 3.062, 17.191], [5.462, 0.655, 24.617], [8.988, 9.388, 20.947], [2.125, 7.476, 20.222], [7.214, 1.802, 24.201], [3.268, 0.196, 19.231], [8.966, 9.715, 23.092], [0.054, 1.928, 15.457], [8.973, 5.908, 24.623], [3.724, 3.051, 22.613], [2.869, 4.924, 15.271], [3.722, 5.578, 22.809], [3.458, 0.802, 16.292], [1.421, 10.396, 17.258], [9.435, 0.308, 17.688], [5.699, 2.07, 19.253], [8.958, 3.099, 24.577], [7.212, 3.048, 22.616], [1.969, 9.719, 23.086], [0.865, 9.683, 20.207], [0.217, 5.576, 22.808], [5.187, 0.162, 19.309], [4.262, 8.234, 18.571], [0.29, 3.771, 20.219], [8.839, 4.222, 20.856], [5.353, 0.353, 17.27], [10.437, 5.793, 19.507], [1.283, 5.896, 14.412], [5.631, 4.443, 21.0], [0.214, 8.301, 22.608], [7.223, 7.055, 24.201], [0.146, 7.74, 20.532], [7.224, 8.3, 22.611], [3.459, 9.16, 16.326], [6.589, 6.841, 19.371], [8.633, 3.388, 14.724], [0.498, 1.843, 19.549], [7.15, 6.712, 16.204], [4.39, 2.51, 13.285], [6.874, 4.614, 16.079], [4.98, 6.654, 13.037], [10.491, 9.077, 16.383], [2.378, 5.899, 17.679], [4.466, 4.391, 17.619], [0.7, 7.242, 15.8], [8.717, 6.994, 20.799], [8.338, 1.541, 20.423], [9.721, 0.842, 10.607], [3.902, 5.799, 20.013], [2.424, 7.19, 13.481], [0.359, 9.936, 14.651], [7.414, 10.307, 16.965], [0.377, 5.367, 12.703], [2.262, 9.06, 18.796], [7.338, 6.824, 14.279]]}, "structure_after_r2SCAN": {"cell_angstrom": [10.5, 10.5, 30.0], "elements": "O O O O O O Si Si Si O O O Si O Si Si Si Si O O O O O Si O O O Si O O Si O O O Si O O O Si O O Si O O O O O Si Si O Si O O O O O Si O O Si O Si O Si Si Si O O Si O O O O Hf Hf O Hf Hf O O Hf O O O Hf O O O O O O O Hf O Hf O O O O O Hf Hf O O O Hf Hf Hf O Hf O Hf O O O Hf O Hf O O O O O Hf O O O O O Hf O O Hf O Hf O O O Hf O O Hf Hf O O O Ac O Zr Ac O O Zr O O O O O Ac Ac O O Zr O Zr O", "tags": "1100110000001101000110000111010110110110110000010000101110000101010101111222211212222121212221212122212221121111211212122121111222121111111122121111111111111111111111", "positions_angstrom": [[3.219, 7.024, 10.999], [6.451, 8.6, 12.475], [2.245, 6.961, 6.161], [9.739, 0.756, 5.375], [2.458, 2.372, 11.593], [7.7, 10.298, 9.797], [4.377, 3.445, 6.943], [8.325, 4.834, 6.723], [2.793, 5.748, 7.09], [3.972, 4.904, 6.31], [1.731, 2.239, 9.013], [9.006, 8.667, 5.702], [4.055, 8.03, 16.806], [5.596, 8.311, 16.363], [6.05, 4.673, 8.951], [5.306, 9.798, 12.313], [5.438, 9.182, 6.779], [8.047, 7.608, 6.5], [8.058, 1.578, 7.146], [1.972, 2.119, 17.126], [2.828, 4.581, 10.202], [2.16, 9.079, 7.912], [0.265, 2.458, 6.951], [9.608, 6.411, 8.734], [4.755, 3.789, 8.503], [6.335, 3.627, 12.719], [3.872, 9.052, 12.562], [0.316, 0.851, 14.128], [3.973, 8.956, 6.104], [8.726, 4.061, 11.96], [6.451, 1.424, 7.023], [7.062, 6.063, 11.751], [6.768, 3.783, 18.505], [10.213, 9.863, 7.582], [10.042, 4.802, 11.308], [0.343, 3.638, 10.509], [1.187, 9.284, 5.504], [5.285, 5.829, 9.805], [3.096, 5.115, 16.523], [9.506, 5.06, 7.836], [9.541, 5.953, 10.281], [3.478, 7.491, 12.537], [5.422, 9.258, 8.422], [1.712, 4.614, 7.561], [3.032, 2.526, 6.829], [6.487, 8.022, 6.373], [5.645, 2.652, 6.311], [6.367, 7.026, 12.85], [9.346, 2.083, 6.285], [3.34, 6.514, 8.402], [2.411, 8.58, 6.376], [6.914, 4.845, 7.57], [5.454, 0.506, 13.341], [8.411, 7.38, 8.108], [0.498, 9.568, 9.984], [-0.392, 1.427, 12.802], [1.949, 3.212, 10.376], [0.404, 7.352, 8.505], [8.251, 6.157, 5.786], [1.647, 2.975, 7.584], [6.047, 0.08, 6.22], [3.648, 5.965, 9.882], [5.942, 1.275, 8.556], [7.151, 4.45, 11.624], [10.173, 9.781, 5.961], [6.147, 10.372, 9.421], [8.738, 3.546, 5.801], [5.281, 10.379, 10.792], [0.667, 8.96, 8.526], [6.995, 3.974, 10.07], [1.944, 0.989, 14.405], [4.129, 6.434, 16.311], [8.163, 6.047, 17.206], [1.353, 4.262, 22.855], [8.35, 4.256, 22.861], [-0.399, 0.121, 22.563], [-0.394, 6.846, 23.956], [7.694, 5.474, 19.13], [6.653, 9.596, 18.689], [6.604, 5.372, 22.576], [0.116, 1.789, 17.314], [6.604, 0.122, 22.57], [4.856, 5.702, 24.387], [-0.414, 2.843, 22.372], [3.102, 1.593, 23.956], [1.366, 4.264, 20.686], [1.351, 0.453, 24.373], [4.18, 2.138, 15.648], [4.85, 2.89, 24.34], [6.981, 1.671, 16.216], [1.361, 8.146, 24.319], [3.12, 8.095, 22.367], [-0.402, 1.594, 23.955], [10.075, 4.733, 15.36], [3.111, 6.848, 23.955], [-0.471, 3.673, 17.879], [8.357, 8.143, 24.333], [-0.246, 7.865, 18.032], [1.357, 5.706, 24.379], [1.345, 2.893, 24.322], [4.857, 9.508, 22.851], [9.099, 0.185, 19.536], [8.353, 0.448, 24.381], [3.106, 0.122, 22.561], [4.861, 8.144, 24.331], [-0.231, 5.73, 17.187], [6.634, 8.21, 20.242], [4.856, 4.257, 22.864], [8.001, 8.752, 15.896], [6.442, 2.831, 20.282], [5.0, 9.344, 20.728], [5.494, 2.859, 17.035], [4.848, 0.448, 24.378], [8.402, 9.198, 20.713], [1.539, 7.305, 19.965], [6.6, 1.594, 23.963], [2.709, 0.047, 18.915], [8.352, 9.507, 22.854], [-0.434, 1.73, 15.353], [8.359, 5.7, 24.385], [3.11, 2.844, 22.374], [2.582, 4.702, 15.043], [3.108, 5.37, 22.571], [2.873, 0.63, 16.211], [0.883, 10.256, 17.041], [8.905, 0.168, 17.541], [5.164, 1.844, 19.048], [8.344, 2.891, 24.338], [6.598, 2.841, 22.378], [1.355, 9.512, 22.847], [0.323, 9.509, 19.995], [-0.397, 5.369, 22.57], [4.625, -0.06, 19.076], [3.752, 8.082, 18.418], [-0.317, 3.593, 20.03], [8.241, 4.066, 20.652], [4.8, 0.13, 17.06], [9.87, 5.627, 19.286], [1.041, 5.837, 14.302], [5.044, 4.24, 20.774], [-0.4, 8.093, 22.37], [6.609, 6.848, 23.962], [-0.429, 7.568, 20.283], [6.61, 8.092, 22.372], [2.864, 8.936, 16.235], [6.07, 6.666, 19.039], [8.264, 3.232, 14.578], [-0.046, 1.677, 19.411], [6.532, 6.433, 16.069], [4.113, 2.497, 13.295], [6.251, 4.403, 15.87], [4.796, 6.632, 13.038], [9.962, 8.966, 16.122], [1.835, 5.674, 17.405], [3.954, 4.205, 17.533], [0.214, 7.147, 15.597], [8.136, 6.822, 20.552], [7.8, 1.386, 20.257], [9.693, 0.851, 10.469], [3.304, 5.602, 19.807], [2.26, 7.169, 13.499], [-0.107, 9.811, 14.389], [6.88, 10.158, 16.734], [0.393, 5.333, 12.529], [1.709, 8.882, 18.554], [7.118, 6.623, 14.239]]}, "run_times": ["melt and quench of 2 cells with the learned potential PET-MAD, 64 runs (166 atoms): 3,029 to 5,940 s each on 4 vCPUs (AMD EPYC, Intel Xeon).", "r²SCAN relaxation, 128 runs (166 atoms): 300 to 3,095 s each on 16 vCPUs (AMD EPYC, Intel Xeon).", "HSE06 single point, 4 runs (166 atoms): 790 to 1,558 s each on 16 vCPUs (AMD EPYC, Intel Xeon)."]}